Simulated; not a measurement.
{"formula": "PbS", "space_group": "Fm-3m", "property": "relaxed structure and ground state", "method": {"name": "r²SCANh", "program": "dft", "in_general": "The crystal is relaxed with density functional theory in a plane-wave PAW code, using r²SCANh, a hybrid of r²SCAN with a tenth of exact exchange, with spin. DFT starts from a learned potential's guess (PET-MAD or PET-OMat) where that lies near the starting structure, and from the starting structure too where the guess goes far. A few collinear magnetic orders are tried wherever a moment survives, and the relaxation keeps the starting symmetry unless such an order lowers it. All this is at 0 K, for perfectly ordered crystals, without zero-point energy, spin–orbit coupling, a Hubbard U or long-range dispersion forces. Here r²SCAN relaxes each crystal first and searches its magnetic orders. r²SCANh then relaxes it again on a coarser k-mesh, and its energy is corrected to the usual mesh by the change that r²SCAN shows between the two. That leaves an error of about 2 meV per atom in an insulator, and up to 20 in a metal. Where both functionals give a crystal no moments and a gap of over 0.15 eV, and r²SCAN shows that the coarser mesh displaces its structure, that is corrected in the same way.", "caveats": ["Spin–orbit coupling, which is left out, may narrow or close this gap. In our tests on 186 insulators with lead, pooled over methods from PBE and r²SCAN to hybrids and G₀W₀, it took 0.3 eV off the gap in the median, and up to 1.4."]}, "structure": {"cell": {"a": 5.964}, "sites": [["Pb", "4a", 0, 0, 0], ["S", "4b", 0.5, 0.5, 0.5]], "relaxed_in": "r²SCANh", "starting_structure": "a measured one from the Crystallography Open Database", "before_relaxation": {"space_group": "Fm-3m", "cell": {"a": 5.93}, "sites": [["Pb", "4a", 0, 0, 0], ["S", "4b", 0.5, 0.5, 0.5]]}}, "values": {"volume_Å3_per_atom": 26.52, "density_g_per_cm3": 7.49, "formation_energy_eV_per_atom": -0.662, "band_gap_eV": 1.01, "least_direct_gap_eV": 1.01, "magnetic_order": "none"}, "measured": ["Measured at 250 K: a = 5.930 Å (Noda et al., Acta Crystallographica C, 1987; COD 9013402). The relaxed volume is 1.7% larger."], "notes_on_the_results": {"notes": ["Relaxed PbS: space group Fm-3m, 2 atoms in the primitive cell, 26.52 Å³ per atom, 7.49 g/cm³", "Neighbours: Pb has 6 S at 2.98 Å [PbS₆ octahedron]. S has 6 Pb at 2.98 Å.", "Formation energy: −0.662 eV per atom, from fcc Pb (space group Fm-3m) and orthorhombic S₈ (space group Fddd).", "Magnetism: no moments.", "r²SCAN had relaxed the crystal to 26.65 Å³ per atom.", "Band gap (r²SCANh): 1.01 eV, direct, at L. Spin–orbit coupling, which is left out, may narrow or close this gap. In our tests on 186 insulators with lead, pooled over methods from PBE and r²SCAN to hybrids and G₀W₀, it took 0.3 eV off the gap in the median, and up to 1.4. On this structure r²SCAN's gap is 0.67 eV, and direct."]}, "run_times": {"this_calculation": ["r²SCAN single point, 3 runs (2 atoms): from 1 s (5×5×5 k-mesh) to 7 s (6×6×6 k-mesh, spin-polarised) on 4 vCPUs (Intel Xeon), summing to 11 s.", "r²SCAN relaxation, 2 runs (2 atoms, 4 steps): 3 s (7×7×7 k-mesh) and 9 s (9×9×9 k-mesh) on 4 vCPUs (Intel Xeon).", "r²SCANh relaxation (2 atoms, 5×5×5 k-mesh, 4 steps): 11 s on 16 vCPUs (Intel Xeon).", "r²SCAN single point with band energies, 2 runs (2 atoms, 432 k-points): 1 s (bands at 12 k-points) and 2 s (bands at 96 k-points) on 4 vCPUs (Intel Xeon).", "r²SCANh single point (2 atoms, 7×7×7 k-mesh): 18 s on 16 vCPUs (Intel Xeon).", "r²SCANh single point with band energies (2 atoms, 7×7×7 k-mesh, bands at 1 k-point): 8 s on 16 vCPUs (Intel Xeon).", "Together these used 12 vCPU-minutes."]}}